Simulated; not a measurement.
{"formula": "La6OsCl11", "space_group": "C2/m", "property": "refractive index and optical absorption", "method": {"name": "r²SCAN+rVV10 by independent particles, moved to HSE06's gap, without excitons, local fields, phonons or spin–orbit coupling", "program": "dft", "known_error": "Our tests don't cover a spectrum that fails its checks."}, "notes": ["The remaining notes are on the crystal's structure and ground state.", "The ground state's two gaps alone don't show whether spin–orbit coupling has inverted the bands.", "r²SCAN+rVV10 can choose the wrong magnetic order, or give one to a crystal that really has none."], "caution": "Some of these results are doubtful; see the notes after them.", "structure": {"cell": {"a": 10.425, "b": 12.886, "c": 7.456, "beta": 94.88}, "sites": [["La", "4i", 0.196, 0, 0.238], ["La", "8j", 0.1387, 0.1539, 0.7708], ["Os", "2a", 0, 0, 0], ["Cl", "2c", 0, 0, 0.5], ["Cl", "4i", 0.312, 0, 0.6332], ["Cl", "8j", 0.1243, 0.218, 0.3617], ["Cl", "8j", 0.1495, 0.3552, 0.945]], "relaxed_in": "r²SCAN+rVV10", "starting_structure": "a guess, made by putting other elements into another crystal's structure, and relaxing or resizing it with learned potentials"}, "values": {"refractive_index_at_589_nm": null, "onset_of_direct_absorption_at_1_per_μm_eV": null}, "ground_state": {"method": "r²SCAN+rVV10", "program": "dft", "energy_above_hull_meV_per_atom": 0, "magnetic_order": "ferromagnetic", "kind_of_order_is_decided_in_this_method": false}, "notes_on_the_results": {"notes": ["The unshifted direct gap is under 0.15 eV. The dipoles grow as one over that gap, and a shift doesn't shrink them, so the absorption near the edge can be far too high. So none of the figures in these notes is given as a value.", "Optical spectrum by independent particles, in the DFT code with r²SCAN+rVV10, without excitons, local fields, phonons or spin–orbit coupling. Every transition is moved up by 0.34 eV, which makes the least direct gap 0.44 eV, as in HSE06. That is also its band gap.", "The transition across r²SCAN+rVV10's least direct gap, at Γ, is forbidden or nearly so: its Kane energy 2|p|²/m is under 0.01 eV. The first one at that point whose mean Kane energy is 1 eV or more lies 2.97 eV higher.", "Averaged over polarisations, absorption reaches 1 per μm (10⁴ cm⁻¹) at 0.52 eV, which is 0.08 eV above the band gap of 0.44 eV, and 10 per μm at 1.33 eV. At 589 nm (2.10 eV) it is 8.5 per μm.", "Some polarisation reaches 1 per μm at 0.48 eV, but from 0.64 to 1.17 eV none does, and only at 1.65 eV do they all. So no spread is given. The first polarisation lies at 29° from a and the last along b, 90° apart. In between, the strongest absorption falls back to 0.00 per μm, at 1.10 eV.", "Up to 7 eV, the mean ε₂, smoothed by 0.1 eV, has 6 peaks, of which the lowest in energy and the most prominent are 0.60 at 0.6 eV, 3.1 at 1.3 eV, 2.6 at 2.2 eV and 4.8 at 3.5 eV.", "With the ions held, the mean permittivity is 6.35 in the static limit, for a long-wave index of 2.52 and a birefringence of 0.264. At 589 nm the mean refractive index is 2.53 (2.25 at 42° from c, 2.55 at 46° from a and 2.79 along b), with a birefringence of 0.536. That photon's energy lies above the direct gap, so the index there is the real part of a complex one, and can change fast with the wavelength. The mean index rises by 0.0028 from 656 to 486 nm, for an Abbe number of 550.6, which doesn't count, since the crystal absorbs at or near those wavelengths.", "Sunlight (AM1.5G) offers 66.8 mA/cm² above the band gap of 0.44 eV, of which a film 500 nm thick on a mirror, with no reflection at its front, absorbs 46.4. With only the radiative loss of a perfect absorber with that gap, the film's efficiency would be 7.8%.", "The shift exceeds the gap that it corrects, so the strength of the absorption near the edge is uncertain. In a magnet one shift for all transitions is crude, and those within an ion's own shell, which colour many such crystals, are missing. If p, d or f levels of Os form a band edge, spin–orbit coupling mixes them, which can brighten a weak or forbidden transition, though not one that parity forbids, and can shrink the spread between polarisations. r²SCAN+rVV10 misplaces the f levels of La, so the transitions from or to them are unreliable.", "The remaining notes are on the crystal's structure and ground state.", "The magnetic order is undecided, since a rougher run with opposed spins, which are slight within the atomic spheres, ended near or below parallel spins and wasn't followed up.", "In r²SCAN+rVV10, a gap as narrow as this crystal's is often half the real one, or less."]}, "run_times": {"this_property": ["HSE06 single point, 2 runs (18 atoms, 16 k-points, spin-polarised): 31 to 39 s each on 16 vCPUs.", "PBEsol+U single point (18 atoms, 8 k-points, spin-polarised): 16 s on 4 vCPUs (Intel Xeon).", "HSE06 single point with band energies (18 atoms, 16 k-points, bands at 5 k-points, spin-polarised): 41 s on 16 vCPUs (AMD EPYC).", "r²SCAN+rVV10 single point with independent-particle optics (18 atoms, 80 k-points, 246 bands, k·p interpolation between the k-points, spin-polarised): 3.3 min on 16 vCPUs (Intel Xeon).", "r²SCAN+rVV10 single point with independent-particle optics (18 atoms, 80 k-points, 1 k-point for the optics, 101 empty bands, spin-polarised): 46 s on 16 vCPUs (AMD EPYC).", "Together these used 95 vCPU-minutes."]}}